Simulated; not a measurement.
{"formula": "Pd7P3", "space_group": "R-3", "property": "surface energy and work function", "of": {"face": "(1 1 -2 0)", "termination": "half a plane of Pd, with Pd at 0.45 Å beneath it as cut"}, "method": {"name": "r²SCAN on a slab", "program": "dft"}, "notes": ["The cut leaves half of one plane on each side, and a face that ends in a whole plane can have very different values.", "The cut breaks 30.4 Pd–Pd (2.76 to 3.05 Å) and 16.2 Pd–P (2.34 to 2.75 Å) bonds per nm², for the two new faces together.", "The slab is bare and stoichiometric. A learned potential (PET-OMat) chose its cut and starting positions, from which r²SCAN relaxed it."], "caution": "Some of these results are doubtful; see the notes after them.", "values": {"surface_energy_J_per_m2": null, "work_function_eV": null}, "structure": {"cell": {"a": 11.984, "c": 7.126}, "sites": [["Pd", "6c", 0, 0, 0.1989], ["Pd", "18f", 0.0307, 0.2364, 0.3818], ["Pd", "18f", 0.072, 0.5736, 0.6516], ["P", "18f", 0.0089, 0.1931, 0.7177]], "relaxed_in": "r²SCAN", "starting_structure": "a calculated one from the Materials Project", "slab": {"atoms": 40, "thickness_A": 12.0, "surface_cell": {"a": 7.13, "b": 7.32, "gamma": 71.1}}}, "ground_state": {"method": "r²SCAN", "program": "dft", "energy_above_hull_meV_per_atom": 5, "magnetic_order": "none"}, "notes_on_the_results": {"notes": ["More than 3.5 Å below the face, neighbouring atoms move 0.5 Å against each other as the slab relaxes, so it may no longer be a piece of this crystal. So its figures are unreliable, and none is given as a value.", "The remaining notes are on the crystal's structure and ground state.", "The crystal's relaxation began in space group R3 with 20 atoms in the primitive cell, and ended within 0.03 Å of the higher symmetry of space group R-3."], "on_the_method": {"known_error": "None applies, since it gives no value."}}, "run_times": {"this_property": ["The learned potential PET-OMat, first guess at the structure, which DFT may not use (20 atoms): 8 s on 4 vCPUs (AMD EPYC).", "The learned potential PET-OMat, screening and relaxations of candidate slabs, 5 runs: from 93 s (at most 112 atoms, 1 face) to 5.4 min (at most 112 atoms, 14 faces) on 16 vCPUs (AMD EPYC), summing to 13 min.", "r²SCAN relaxation in a fixed cell, 6 runs (cell with vacuum): from 1.9 min (40 atoms, 30 k-points, 5 steps) to 9.3 min (100 atoms, 10 k-points, 9 steps) on 16 vCPUs (Intel Xeon), summing to 26 min.", "r²SCAN single point, 9 runs: from 78 s (40 atoms, 64 k-points, cell with vacuum) to 8.2 min (100 atoms, 24 k-points, cell with vacuum) on 16 vCPUs, summing to 33 min.", "Together these used 19 vCPU-hours.", "These runs were for 6 cuts of its faces together."]}}